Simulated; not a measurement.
{"material": "amorphous SiO₂/largely crystalline HfO₂ with an oxide layer of 50% Ba and 50% Li", "family": "dipole layers between amorphous silica and largely crystalline hafnia", "design": {"dopant": "Li", "codopant": "Ba", "share": 50}, "added_cations_1e14_per_cm2": {"Ba": 3.63, "Li": 3.63}, "method": "Learned potentials made this structure. NEP89 quenched the two films, and PET-MAD relaxed them, and then, with every mass set to 25 u, melted the middle of the stack at 5000 K, held it at 3200 K for 4.5 ps, cooled it to 1400 K in 9 ps and then to 100 K, and relaxed it. r²SCAN at 500 eV (PAW, Γ point, dipole correction) then relaxed it for up to 12 steps, towards 0.12 eV/Å. Atoms tagged 0 stayed where the potentials put them, and those tagged 2 moved as one body. The undoped stacks' and crystalline oxides' values were calculated beforehand in the DFT code, with the same PAW files. A threshold shift is the vacuum step of a blank, which is the same stack with a layer of HfO₂, less this stack's.", "check_against_measurements": "This method missed its check: for six elements, differences between mean shifts were 0.32 V off, where 0.25 was allowed and predicting no change gives 0.44. That supports a large change's direction, and not its size. The other quantities are unchecked. No measured shift was compared for Ba. No measured shift was compared for Li.", "limits": "There is no silicon channel, gate metal or fixed charge, and the layer was put at the interface by hand. The potentials have no explicit long-range electrostatics. PET-MAD's energies favour large dipoles more than r²SCAN's do, so it probably exaggerates differences between layers. The slab's free faces can set its gap. The melt's height is fixed by an assumed volume for each oxide, which the added thickness mostly repeats.", "note": "This is one small glass. Its step scatters from glass to glass by 0.6 to 1.2 V, depending on the layer, so only the mean of many is a prediction. A state's shares are as the DFT code divides it among the atoms, and another division would give other shares.", "zero_of_the_shifts": "The blank only adds HfO₂ to HfO₂, which should shift nothing, yet its vacuum step lies 0.26 ± 0.05 V from that of the stack with no layer, for an unknown cause. So the zero of these shifts is unsure by about that much, and those from the blank were mostly more negative than the measured ones.", "threshold_shift_of_all_cells_V": {"mean": -1.158, "standard_error": 0.077, "cells": 126, "mean_from_the_stack_with_no_layer": -0.893}, "r2SCAN": {"vacuum_step_hafnia_less_silica_eV": 0.025, "slab_gap_eV": 4.155, "highest_filled_state_shares": {"O": 0.93, "Si": 0.0, "Hf": 0.04, "Li": 0.02, "Ba": 0.01}, "lowest_empty_state_shares": {"O": 0.66, "Si": 0.19, "Hf": 0.04, "Li": 0.03, "Ba": 0.08}, "threshold_shift_V": -1.196, "largest_force_left_eV_per_angstrom": 0.704, "dopants": {"Ba": {"effective_coordination_number": 5.65, "oxygen_bond_angstrom": 2.721, "share_of_its_oxygens_on_Si": 0.55, "share_of_its_oxygens_on_Hf": 0.5}, "Li": {"effective_coordination_number": 3.1, "oxygen_bond_angstrom": 1.928, "share_of_its_oxygens_on_Si": 0.85, "share_of_its_oxygens_on_Hf": 0.15}}, "Si_O_Si_bridges": 44, "oxygens_on_one_Si": 8, "O_O_bonds": 0}, "structure_from_the_learned_potentials": {"cell_angstrom": [10.5, 10.5, 28.0], "elements": "O O O O O Si Si O O O O O O O Si O O Si O O O Si Si Si Si O O Si O O O Si O Si O O O O O O O Si O O O Si O Si O O Si Si O O Si O Si O O Si Si O O O Si O Si O O Si O Si Hf Hf Hf Hf Hf O O O O Hf O O Hf O Hf Hf Hf O O O O Hf O Hf O O O O O O O O O O O O O O O Hf Hf O Hf O Hf O O O Hf O Hf O O O O Hf O Hf O Hf Hf Hf O O O O O O O O O Hf O O O Li Li Li Ba O Li Ba O O Ba Ba", "tags": "11101111001111100001111010001011000001101101100001000001001011000110000121212121212221212211122211122221221121121221221211112211111121221221221111111111111111", "positions_angstrom": [[4.903, 9.972, 10.97], [9.33, 8.838, 9.82], [2.138, 4.841, 9.813], [6.349, 4.383, 5.488], [6.629, 8.894, 9.1], [3.432, 9.957, 11.721], [1.972, 6.122, 10.849], [2.424, 9.852, 10.406], [3.03, 7.819, 5.84], [0.044, 4.913, 8.218], [0.081, 0.539, 9.283], [6.228, 4.924, 11.266], [7.369, 9.535, 11.553], [0.348, 6.388, 10.995], [6.166, 3.272, 11.42], [4.617, 9.996, 6.009], [5.6, 1.878, 5.494], [1.66, 4.864, 8.275], [2.139, 3.711, 7.242], [3.35, 8.91, 12.912], [8.286, 6.559, 11.223], [9.684, 6.869, 12.021], [2.467, 8.762, 9.189], [7.954, 4.515, 5.752], [6.784, 6.296, 10.71], [3.749, 8.804, 8.189], [10.024, 2.492, 7.174], [2.183, 3.877, 5.622], [3.124, 0.984, 12.237], [4.959, 3.397, 7.568], [9.7, 8.554, 12.278], [10.054, 1.686, 10.322], [3.728, 3.622, 5.192], [8.817, 10.15, 5.888], [9.662, 0.844, 5.157], [1.021, 2.878, 5.026], [1.15, 9.013, 8.187], [9.876, 6.262, 13.47], [6.658, 6.316, 9.036], [2.187, 6.271, 7.68], [2.559, 7.401, 10.051], [4.052, 1.944, 13.219], [5.723, 0.973, 7.967], [5.817, 7.504, 11.193], [3.521, 1.872, 9.284], [6.803, 7.678, 8.039], [1.872, 5.429, 5.213], [10.202, 9.527, 8.671], [5.679, 7.827, 6.87], [3.116, 2.845, 14.196], [5.149, 3.364, 5.94], [10.038, 2.383, 5.546], [9.385, 9.998, 7.39], [8.171, 4.303, 7.368], [5.798, 0.552, 6.385], [6.01, 2.85, 9.817], [9.48, 3.697, 8.116], [8.848, 3.365, 5.006], [9.273, 0.649, 11.381], [4.233, 8.568, 6.675], [6.125, 9.012, 10.661], [9.18, 2.884, 9.502], [7.244, 10.468, 6.005], [8.555, 5.945, 5.236], [9.135, 7.288, 5.955], [0.68, 2.432, 11.14], [4.924, 2.179, 8.752], [8.223, 7.359, 7.314], [0.26, 7.228, 6.133], [1.817, 6.752, 6.168], [8.934, 8.699, 5.154], [8.952, 9.58, 11.246], [0.941, 1.327, 22.558], [5.146, 4.794, 18.866], [3.536, 3.077, 21.473], [10.346, 8.405, 18.778], [8.784, 6.577, 21.45], [3.771, 1.273, 17.382], [2.42, 4.826, 21.177], [1.35, 4.68, 17.17], [7.664, 4.828, 21.165], [2.474, 3.016, 17.722], [4.907, 3.081, 22.946], [7.349, 10.072, 22.983], [6.201, 1.326, 22.569], [9.053, 1.487, 17.31], [3.537, 6.579, 21.47], [7.747, 3.127, 17.777], [8.782, 10.077, 21.449], [2.093, 3.075, 22.994], [5.193, 1.059, 13.915], [1.034, 6.698, 18.647], [1.292, 1.346, 17.331], [6.201, 4.827, 22.566], [10.151, 3.077, 22.925], [0.946, 4.825, 22.56], [8.827, 8.241, 17.382], [3.822, 10.077, 19.364], [4.742, 3.081, 12.222], [4.946, 1.333, 20.988], [4.946, 8.327, 20.986], [7.35, 6.577, 22.981], [2.092, 6.578, 22.986], [3.853, 4.667, 17.243], [7.666, 8.326, 21.162], [10.193, 1.33, 20.968], [9.038, 3.082, 19.334], [2.979, 6.589, 15.335], [10.194, 8.331, 20.97], [9.005, 4.861, 17.396], [0.973, 8.855, 17.06], [6.203, 8.325, 22.565], [7.661, 6.521, 17.801], [7.349, 3.078, 22.983], [0.945, 8.328, 22.557], [3.772, 3.079, 19.309], [3.534, 10.08, 21.469], [4.905, 10.08, 22.941], [3.79, 6.494, 19.149], [2.091, 10.078, 22.99], [2.411, 10.132, 17.822], [9.085, 6.586, 19.342], [5.188, 1.274, 18.817], [3.591, 8.45, 17.363], [10.152, 6.578, 22.924], [4.905, 6.579, 22.946], [6.551, 1.516, 17.238], [5.092, 8.229, 18.766], [6.249, 9.963, 18.666], [2.631, 6.411, 17.259], [1.054, 3.119, 19.149], [10.478, 4.911, 18.784], [8.782, 3.078, 21.45], [10.391, 1.354, 18.867], [2.418, 1.33, 21.175], [10.194, 4.826, 20.972], [6.525, 4.783, 17.246], [2.42, 8.331, 21.176], [4.944, 4.832, 20.987], [9.04, 10.145, 19.202], [10.149, 10.083, 22.923], [7.665, 1.327, 21.171], [6.338, 6.5, 19.283], [7.813, 10.316, 17.344], [6.306, 3.078, 19.192], [2.56, 5.802, 12.288], [7.708, 9.889, 15.458], [2.273, 1.609, 10.483], [6.974, 1.268, 13.31], [6.436, 4.378, 8.534], [5.125, 9.27, 15.002], [1.069, 10.11, 19.286], [2.757, 7.229, 13.501], [9.909, 8.506, 14.997], [7.354, 2.68, 12.244], [6.185, 7.74, 17.077], [0.892, 3.923, 13.156], [4.694, 4.773, 14.678]]}, "structure_after_r2SCAN": {"cell_angstrom": [10.5, 10.5, 28.0], "elements": "O O O O O Si Si O O O O O O O Si O O Si O O O Si Si Si Si O O Si O O O Si O Si O O O O O O O Si O O O Si O Si O O Si Si O O Si O Si O O Si Si O O O Si O Si O O Si O Si Hf Hf Hf Hf Hf O O O O Hf O O Hf O Hf Hf Hf O O O O Hf O Hf O O O O O O O O O O O O O O O Hf Hf O Hf O Hf O O O Hf O Hf O O O O Hf O Hf O Hf Hf Hf O O O O O O O O O Hf O O O Li Li Li Ba O Li Ba O O Ba Ba", "tags": "11101111001111100001111010001011000001101101100001000001001011000110000121212121212221212211122211122221221121121221221211112211111121221221221111111111111111", "positions_angstrom": [[4.868, 9.96, 10.956], [9.265, 8.828, 9.762], [2.133, 4.824, 9.804], [6.349, 4.383, 5.488], [6.582, 8.914, 9.055], [3.37, 10.058, 11.638], [1.839, 6.098, 10.83], [2.407, 9.919, 10.326], [3.03, 7.819, 5.84], [0.044, 4.913, 8.218], [0.075, 0.534, 9.299], [6.175, 4.884, 11.147], [7.327, 9.502, 11.476], [0.222, 6.322, 10.958], [6.236, 3.219, 11.293], [4.617, 9.996, 6.009], [5.6, 1.878, 5.494], [1.66, 4.864, 8.275], [2.139, 3.711, 7.242], [3.104, 8.967, 12.761], [8.176, 6.531, 11.258], [9.604, 6.812, 12.024], [2.448, 8.767, 9.182], [7.954, 4.515, 5.752], [6.717, 6.284, 10.661], [3.749, 8.804, 8.189], [10.024, 2.492, 7.174], [2.183, 3.877, 5.622], [3.157, 1.045, 12.305], [4.959, 3.397, 7.568], [9.669, 8.488, 12.165], [10.109, 1.691, 10.367], [3.728, 3.622, 5.192], [8.817, 10.15, 5.888], [9.662, 0.844, 5.157], [1.021, 2.878, 5.026], [1.15, 9.013, 8.187], [9.736, 6.235, 13.487], [6.635, 6.321, 9.003], [2.187, 6.271, 7.68], [2.435, 7.405, 10.052], [4.329, 1.858, 13.175], [5.723, 0.973, 7.967], [5.747, 7.5, 11.156], [3.592, 1.932, 9.393], [6.803, 7.678, 8.039], [1.872, 5.429, 5.213], [10.202, 9.527, 8.671], [5.679, 7.827, 6.87], [3.69, 2.84, 14.312], [5.149, 3.364, 5.94], [10.038, 2.383, 5.546], [9.385, 9.998, 7.39], [8.171, 4.303, 7.368], [5.798, 0.552, 6.385], [6.157, 2.816, 9.708], [9.48, 3.697, 8.116], [8.848, 3.365, 5.006], [9.254, 0.63, 11.364], [4.233, 8.568, 6.675], [6.07, 9.011, 10.592], [9.226, 2.888, 9.511], [7.244, 10.468, 6.005], [8.555, 5.945, 5.236], [9.135, 7.288, 5.955], [0.675, 2.438, 11.263], [4.958, 2.182, 8.748], [8.223, 7.359, 7.314], [0.26, 7.228, 6.133], [1.817, 6.752, 6.168], [8.934, 8.699, 5.154], [8.921, 9.569, 11.2], [1.997, 1.325, 21.44], [6.206, 4.814, 17.782], [4.592, 3.076, 20.355], [11.447, 8.325, 17.711], [9.84, 6.576, 20.332], [4.783, 1.258, 16.355], [3.475, 4.824, 20.06], [2.344, 4.807, 15.983], [8.72, 4.826, 20.047], [3.548, 2.988, 16.428], [5.962, 3.08, 21.829], [8.405, 10.07, 21.865], [7.257, 1.324, 21.451], [10.07, 1.442, 16.168], [4.593, 6.577, 20.352], [8.787, 3.114, 16.695], [9.838, 10.075, 20.331], [3.149, 3.073, 21.876], [5.484, 0.858, 13.59], [2.102, 6.598, 17.796], [2.278, 1.157, 16.137], [7.257, 4.825, 21.449], [11.207, 3.075, 21.807], [2.001, 4.823, 21.442], [10.046, 8.333, 16.192], [4.87, 10.093, 18.289], [4.815, 2.961, 12.039], [6.002, 1.332, 19.87], [6.002, 8.326, 19.868], [8.406, 6.576, 21.863], [3.148, 6.576, 21.869], [4.848, 4.685, 16.282], [8.721, 8.325, 20.044], [11.249, 1.329, 19.85], [10.102, 3.066, 18.212], [4.319, 6.654, 14.437], [11.25, 8.329, 19.852], [10.102, 4.77, 16.19], [2.317, 8.469, 16.069], [7.258, 8.323, 21.447], [8.806, 6.556, 16.563], [8.405, 3.077, 21.865], [2.001, 8.326, 21.44], [4.835, 3.054, 18.187], [4.59, 10.079, 20.352], [5.961, 10.079, 21.824], [4.865, 6.579, 18.065], [3.146, 10.076, 21.873], [3.537, 10.1, 16.76], [10.104, 6.58, 18.152], [6.208, 1.353, 17.754], [4.828, 8.522, 16.304], [11.208, 6.577, 21.806], [5.961, 6.577, 21.828], [7.544, 1.572, 16.149], [6.257, 8.271, 17.718], [7.304, 10.045, 17.683], [3.644, 6.587, 16.298], [2.092, 3.06, 17.847], [11.544, 4.848, 17.652], [9.838, 3.076, 20.332], [11.433, 1.29, 17.721], [3.474, 1.328, 20.057], [11.249, 4.824, 19.854], [7.581, 4.808, 16.108], [3.476, 8.329, 20.059], [6.0, 4.83, 19.869], [10.087, 10.123, 18.104], [11.205, 10.081, 21.806], [8.721, 1.325, 20.054], [7.434, 6.52, 18.06], [8.763, 10.273, 16.262], [7.384, 3.13, 18.117], [2.43, 5.784, 12.258], [8.552, 10.145, 14.347], [2.436, 2.237, 10.712], [7.446, 1.198, 13.414], [6.452, 4.388, 8.496], [6.058, 8.873, 13.99], [2.106, 10.041, 18.134], [3.377, 7.161, 13.02], [11.32, 9.336, 14.033], [7.405, 2.778, 12.211], [7.445, 7.965, 16.003], [1.039, 4.178, 13.672], [5.893, 4.739, 14.02]]}, "run_times": ["melt and quench of 2 cells with the learned potential PET-MAD, 64 runs (158 atoms): 1,966 to 4,964 s each on 4 vCPUs (AMD EPYC, Intel Xeon).", "r²SCAN relaxation, 126 runs (158 atoms): 101 to 1,729 s each on 16 vCPUs (AMD EPYC, Intel Xeon).", "HSE06 single point, 4 runs (158 atoms): 410 to 620 s each on 16 vCPUs (AMD EPYC)."]}